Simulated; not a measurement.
{"formula": "SrMn(SO4)2", "space_group": "R-3", "property": "Bader charges", "method": {"name": "r²SCAN+U (U = 1.7 eV on Mn), with Bader's analysis of the density", "program": "our DFT code", "known_error": "In our tests on over 100 crystals, our DFT code's and VASP's mean charges of an element differed by 0.01 e in the median, and by about 0.3 e at most, in perchlorates, where our DFT code's match a calculation with all the electrons."}, "notes": ["A Bader charge is not an oxidation state: in a salt it's usually smaller, and in an alloy it also counts how the atoms share the space.", "Our own script averages the atoms' charges, and gives any maximum of the density on a bond between two like atoms of a non-metal or metalloid to those atoms.", "The remaining notes are on the crystal's structure and ground state.", "In our tests on oxides of divalent Mn or Ni, the gap in r²SCAN with a U was mostly too narrow, by up to 1.8 eV.", "r²SCAN+U can choose the wrong magnetic order, or give one to a crystal that really has none."], "caution": "The crystal's structure or ground state is in some doubt; see the notes after the results.", "structure": {"cell": {"a": 4.851, "c": 21.482}, "sites": [["Sr", "3a", 0, 0, 0], ["Mn", "3b", 0, 0, 0.5], ["S", "6c", 0, 0, 0.2498], ["O", "6c", 0, 0, 0.3188], ["O", "18f", 0.0045, 0.2923, 0.7716]], "relaxed_in": "r²SCAN+U (U = 1.7 eV on Mn)", "starting_structure": "a calculated one from the Alexandria database"}, "values": {"mean_charges_e": {"Sr": 1.73, "Mn": 1.65, "S": 4.07, "O": -1.44}, "mean_basin_volumes_Å3": {"Sr": 17.0, "Mn": 10.1, "S": 3.4, "O": 14.0}}, "ground_state": {"method": "r²SCAN+U", "program": "our DFT code", "energy_above_hull_meV_per_atom": 23, "magnetic_order": "ferromagnetic", "kind_of_order_is_decided_in_this_method": false}, "notes_on_the_results": {"notes": ["The remaining notes are on the crystal's structure and ground state.", "The magnetic order is undecided, since the lowest states are too close to rank with confidence.", "The gap depends on the order: in r²SCAN+U and on the same k-points, another state, with opposed spins and no net moment, has a gap that is 0.19 eV wider."]}, "run_times": {"this_property": ["Our DFT code, r²SCAN+U single point with Bader charges (12 atoms, 256 k-points, spin-polarised): 15 s on 16 vCPUs (AMD EPYC)."]}}